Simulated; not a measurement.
{"fragment": "ZnCl", "formula": "ZnCl", "face": "Co(0001)", "about": "Part of a network of reactions for the thermal atomic layer deposition of Co on itself. The slab was cut from the crystal at rev-vdW-DF2's lattice (a = 2.478, c = 4.003 Å), and is 6.0 Å thick, with its lowest 50% of atoms held. It's a magnet in rev-vdW-DF2, with up to 1.7 μB on an atom, and the learned potentials that proposed its structures take no spin. In rev-vdW-DF2's tests of this slab with Cl, CO and an adatom, a finer k-mesh than the energies' moved an energy of adsorption by up to 0.02 eV (1.2%), a wider cell (where the site was the same) by 0.01 eV (0.7%), and more held layers by 0.02 eV (0.9%), where the percentages are of those energies' mean size. r²SCAN+rVV10 makes the clean slab a stronger magnet than rev-vdW-DF2 does (1.80 μB an atom against 1.67), and can stand apart on it: counted from CH₄ and H₂, it puts a C atom 0.67 eV higher, against at most 0.13 on the pure metals without spin.", "method": "Plane-wave PAW DFT. rev-vdW-DF2 made the structures and vibrations, from starts that learned potentials proposed, and r²SCAN+rVV10, optB88-vdW and RPBE are single points on those structures. optB88-vdW is close kin to rev-vdW-DF2, so their agreement shows little, and RPBE has no dispersion, so it binds large fragments too weakly. A star marks what is adsorbed. Each fragment is alone in its cell on a clean face, where a film that grows is crowded and rough. Energies are electronic, with no zero-point energy unless they say so. The slab is Co64, with its lowest 32 atoms held, in a cell of 0.85 nm² by 22.5 Å, with a dipole correction. Its k-mesh is 2×2 shifted for structures and 3×3 shifted for energies, which are extrapolated from a Gaussian smearing of 0.2 eV. Each energy had a search for lower electronic states. rev-vdW-DF2's also tested for a magnet, and the other methods have spin only where it found one. Free molecules and solids were relaxed in rev-vdW-DF2 too, in cells and meshes of their own, and each method has one cutoff for them and the slab. Atoms count as bonded within 1.22 times the sum of their covalent radii plus 0.1 Å, and hollows of different stacking aren't told apart. Wavenumbers are with the slab held still, so by the reduced mass the stretch of a bond to one of its atoms is too low, by up to about half where that atom is much the lighter.", "search": "The learned potential PET-MAD relaxed 40 starts, which were made by docking it at random sites. It then tried 16 changes to the lowest. Another learned potential relaxed 48 more starts. DFT relaxed 4 of the proposed structures.", "known_errors": ["Against 9 binding energies of H, O and small molecules on Ru, Rh and Ir, derived from measurements, the mean absolute error was 0.33 eV (29% of the mean size) in rev-vdW-DF2, 0.49 (43%) in r²SCAN+rVV10, 0.33 (29%) in optB88-vdW and 0.29 (25%) in RPBE. In rev-vdW-DF2, all of them were too strong. RPBE's error is mostly that of NH₃ and two alkanes, which it binds too weakly or not at all. In rev-vdW-DF2, 7 differences between them of over 0.2 eV (0.61 on average) were 25% off, and 100% had the right sign. So rev-vdW-DF2 missed our pass mark (0.2 eV and 25%, with differences under 50% off and 85% right in sign). Trends between faces are barely tested. No measured case had a halogen, a precursor or a large ligand, or was on Mo or a compound.", "In all 26 whole reactions that were checked against tabulated enthalpies (of metal halides, carbonyls and RuO₄), all four methods put the way from the gaseous precursor to the film too far uphill, by a mean 1.6 to 1.9 eV a molecule (47% to 57% of the mean size). Their spread doesn't show this error, and how it's shared among the steps is unknown.", "A random 75 early fragments were searched again, about three times as hard and from another seed. In rev-vdW-DF2 that found a state over 0.1 eV lower (3% of a mean formation energy) in 6 of them, by at most 0.8 eV. The larger ones among them had had about 50 to 65 starts on PET-MAD, where later ones have 112."], "first_starts_that_became_something_else_on_PET-MAD": {"Zn* + Cl*": 22}, "formation_energy_eV": {"reaction": "Zn(solid) + HCl(g) → ZnCl* + 0.5 H2(g)", "rev-vdW-DF2": -1.48, "r²SCAN+rVV10": -1.52, "optB88-vdW": -1.55, "RPBE": -1.38, "range": "0.17 eV, 11% of their mean size (0.07 eV without RPBE)", "signs": "agree"}, "in_rev-vdW-DF2": {"bonded": "Zn to 3 Co", "bonds_to_the_slab_Å": {"Zn1–Co(s)": [2.51, 2.52, 2.52]}, "own_bonds_Å": {"Zn1–Cl2": 2.12}, "bader_charge_e": -0.01, "bader_charges_e": {"Zn1": 0.53, "Cl2": -0.54}, "work_function_eV": {"clean": 5.21, "with_it": 6.15}, "d_band_centre_of_the_bonded_atoms_when_clean_eV": -1.39, "moment_of_the_cell_μB": {"clean": 106.89, "with_it": 106.62}, "largest_move_of_a_slab_atom_Å": 0.02, "wavenumbers_cm-1": "31 31 54 55 131 406", "poses_and_their_eV_above_it_on_the_structures_mesh": [["Zn to 3 Co", 0.0], ["Zn to 3 Co; Cl to 1 Co", 0.09]], "structure_Å": "Zn1 0.00 0.00 2.07; Cl2 0.01 0.00 4.18; Co(s) 0.00 -1.43 0.00; Co(s) -1.24 0.72 0.00; Co(s) 1.24 0.72 0.00"}, "run_times": ["a search for a fragment's poses with the learned potential PET-MAD (66 atoms): 152 s on 16 vCPUs (Intel Xeon).", "relaxations with a learned potential, and not DFT (66 atoms): 5 s on one shared H100.", "rev-vdW-DF2 relaxation of a slab, 5 runs (64 to 66 atoms): 82 to 305 s each on 16 vCPUs (AMD EPYC, Intel Xeon).", "rev-vdW-DF2 single point on a slab, with a search for lower electronic states, 3 runs (64 to 66 atoms): 107 to 294 s each on 16 vCPUs (AMD EPYC, Intel Xeon).", "r²SCAN+rVV10 single point on a slab, with a search for lower electronic states, 2 runs (64 to 66 atoms): 241 to 313 s each on 16 vCPUs (AMD EPYC).", "optB88-vdW single point on a slab, with a search for lower electronic states, 2 runs (64 to 66 atoms): 214 to 277 s each on 16 vCPUs (AMD EPYC, Intel Xeon).", "RPBE single point on a slab, with a search for lower electronic states, 2 runs (64 to 66 atoms): 124 to 218 s each on 16 vCPUs (AMD EPYC).", "rev-vdW-DF2 force constants of an adsorbate by finite differences in the DFT code (66 atoms): 195 s on 16 vCPUs (AMD EPYC)."]}